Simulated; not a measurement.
{"formula": "Ba2CeTiO6", "space_group": "C2/m", "property": "electric field gradients and quadrupole couplings", "method": {"name": "r²SCAN", "program": "dft", "known_error": "In our tests on 74 crystals, 83 quadrupole couplings of various elements lay typically 10% from the measured ones, and within 25% four times in five, though small ones can be far off."}, "notes": ["The gradients are for atoms at rest. Vzz is the tensor's principal value of largest size. A coupling is the size of eQVzz/h, for the isotope's tabulated quadrupole moment Q (Stone, IAEA, INDC(NDS)-0833, 2021). A site's number counts its element's sites in the structure's order.", "Spin–orbit coupling is left out, which can move the gradients at and beside Ce. In our tests it moved some heavy elements' by next to nothing, and Bi's in Bi₂Se₃ by over half.", "The remaining notes are on the crystal's structure and ground state.", "The gap in r²SCAN is typically 20 to 30% too narrow, by our tests."], "caution": "Some of these results are doubtful; see the notes after them.", "structure": {"cell": {"a": 10.303, "b": 5.947, "c": 5.957, "beta": 125.3}, "sites": [["Ba", "4i", 0.2498, 0, 0.7496], ["Ce", "2a", 0, 0, 0], ["Ti", "2d", 0, 0.5, 0.5], ["O", "4i", 0.2652, 0, 0.2438], ["O", "8j", 0.0108, 0.2649, 0.2762]], "relaxed_in": "r²SCAN", "starting_structure": "a calculated one, made by putting other elements into a structure from the Materials Project or the Crystallography Open Database and relaxing it with the learned potential PET-OMat"}, "values": {"sites": {"Ba": {"Vzz_1e21_V_per_m2": -0.68, "asymmetry": 0.63, "isotope": "137Ba", "quadrupole_coupling_size_MHz": 3.87, "highest_NQR_line_MHz": 2.06}, "Ce": {"Vzz_1e21_V_per_m2": 0.5, "asymmetry": 0.92}, "Ti": {"Vzz_1e21_V_per_m2": 0.048, "asymmetry": 0.2, "Vzz_axis": "along b", "isotope": "49Ti", "quadrupole_coupling_size_MHz": 0.288, "highest_NQR_line_MHz": 0.061}, "O1": {"Vzz_1e21_V_per_m2": -0.187, "asymmetry": 0.68, "isotope": "17O", "quadrupole_coupling_size_MHz": 0.116, "highest_NQR_line_MHz": 0.032}, "O2": {"Vzz_1e21_V_per_m2": 0.129, "asymmetry": 0.54, "isotope": "17O", "quadrupole_coupling_size_MHz": 0.08, "highest_NQR_line_MHz": 0.023}}}, "ground_state": {"method": "r²SCAN", "program": "dft", "energy_above_hull_meV_per_atom": 12, "magnetic_order": "none"}, "notes_on_the_results": {"notes": ["Where the asymmetry is near 1, Vzz's sign and axis say little."]}, "run_times": {"this_property": ["r²SCAN single point with electric field gradients (10 atoms, 280 k-points): 31 s on 4 vCPUs (AMD EPYC)."]}}